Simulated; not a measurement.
{"series": "A molecule breaks one of a surface atom's bonds (the etchant: F₂; the proton's relay: none; the surface: Si(111), with one H on each top Si atom; the site: 1; the atom's end groups at first: F; the kind of bond: one to the solid; the earlier steps' gas: HF)", "what_changes": "the number of earlier steps on that atom", "about": "These values are gathered from the members' own records, and the series may have further members that aren't given here. A pair of members is compared in the methods that have both. The methods disagree on it if two put it in opposite orders, each by more than any stated margin, and it's otherwise too close to tell if one is within that margin. Signs are counted likewise. A percentage is null where the mean size is within the margin. Agreement between methods doesn't show that they're right.", "quantities": [{"quantity": "the reaction energy, in eV", "methods_and_checks": ["Plane-wave PAW DFT on slabs in the DFT code, with no zero-point terms. A learned potential proposed the structures, r²SCAN+rVV10 converged them, and any other method is a single point on those. Where 17 saddles from the same search were set against experiments, mostly for small molecules on silicon and metals, r²SCAN+rVV10's energy from the gas was off by 0.38 eV on average (70% of their mean size), and too low in 16. Against seven measured activation energies of eliminations from silanes, halodisilanes and germanes in the gas, r²SCAN+rVV10 with zero-point terms was off by 0.18 eV on average (8%), and missed our mark on the changes between like reactions (0.28 eV off, or about 100% of their mean size). On those molecules ωB97M-V (7%) and CCSD(T) (5%) met our marks. The highest step of one atom's removal didn't predict the measured activation energies of eight whole etches of Si and SiO₂, and missed our mark. Three of those, all by halogens or their atoms, had a stage for which no path to a stable product was found, and the other five were off by 0.8 eV on average (about 80%). RPBE has no dispersion term, so can put a state that dispersion binds, as it does a large adsorbed molecule, far too high. The methods' agreement is therefore also counted without it."], "members": [{"member": "0, (*Si)₃SiF, bond to *Si (a back bond)", "note": "Its own record lists a doubt. A search for the etchant's first reaction there has a record of its own. In the surface after the step F74 lies 1.6 Å under Si46, where it may not get directly from the gas.", "r²SCAN+rVV10": -6.9, "HSE06-D3(BJ)": -6.61, "rev-vdW-DF2": -6.51, "RPBE": -5.71, "ωB97M-V": -7.08}, {"member": "1, (*Si)₂SiF₂, bond to *Si (a back bond)", "note": "Its own record lists a doubt. A search for the etchant's first reaction there has a record of its own. It's to the lowest product found.", "r²SCAN+rVV10": -7.61, "HSE06-D3(BJ)": -7.32, "rev-vdW-DF2": -7.15, "RPBE": -6.52, "ωB97M-V": -7.75}, {"member": "2, (*Si)SiF₃, bond to *Si (a back bond)", "note": "Its own record lists a doubt. A search for the etchant's first reaction there has a record of its own. Earlier steps left its group in a pit, and the value includes the relief of any strain there.", "r²SCAN+rVV10": -8.12, "HSE06-D3(BJ)": -7.89, "rev-vdW-DF2": -7.73, "RPBE": -7.9, "ωB97M-V": -8.16}], "agreement": {"margin": 0.03, "all methods but RPBE": {"on_each_member's_sign": {"agree": 3, "disagree": 0}, "on_each_pair's_order": {"agree": 3, "disagree": 0}}, "all methods": {"on_each_member's_sign": {"agree": 3, "disagree": 0}, "on_each_pair's_order": {"agree": 3, "disagree": 0}}, "HSE06-D3(BJ) against r²SCAN+rVV10": {"on_each_member's_sign": {"agree": 3, "disagree": 0}, "on_each_pair's_order": {"agree": 3, "disagree": 0}, "mean_difference": 0.27, "mean_absolute_difference_as_percent_of_the_mean_size": 3.6, "mean_absolute_difference_in_changes_between_members_as_percent_of_their_mean_size": 4.9}, "rev-vdW-DF2 against r²SCAN+rVV10": {"on_each_member's_sign": {"agree": 3, "disagree": 0}, "on_each_pair's_order": {"agree": 3, "disagree": 0}, "mean_difference": 0.413, "mean_absolute_difference_as_percent_of_the_mean_size": 5.5, "mean_absolute_difference_in_changes_between_members_as_percent_of_their_mean_size": 5.7}, "ωB97M-V against r²SCAN+rVV10": {"on_each_member's_sign": {"agree": 3, "disagree": 0}, "on_each_pair's_order": {"agree": 3, "disagree": 0}, "mean_difference": -0.12, "mean_absolute_difference_as_percent_of_the_mean_size": 1.6, "mean_absolute_difference_in_changes_between_members_as_percent_of_their_mean_size": 11.5}, "RPBE against r²SCAN+rVV10": {"on_each_member's_sign": {"agree": 3, "disagree": 0}, "on_each_pair's_order": {"agree": 3, "disagree": 0}, "mean_difference": 0.833, "mean_absolute_difference_as_percent_of_the_mean_size": 11.0, "mean_absolute_difference_in_changes_between_members_as_percent_of_their_mean_size": 79.5}}}]}